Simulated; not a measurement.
{"formula": "SrMgRhCu", "space_group": "R3m", "property": "plasma frequency and Fermi velocity", "method": {"name": "r²SCAN", "program": "The DFT code and BoltzTraP2 26.3.1", "known_error": "In our tests on 28 metals, its plasma frequencies missed the measured ones by 13% in the median and were mostly too high, most of all in the magnets Fe and FeSn, at 1.7 and 2.6 times the measured."}, "notes": ["BoltzTraP2 interpolated the bands from 5975 irreducible k-points. The sums over the Fermi surface are at 300 K, without spin–orbit coupling. The plasma frequency is Drude's, unscreened. All electrons are taken to have one mean free path λ, which isn't calculated. Correlations that make electrons heavier are left out."], "values": {"plasma_frequency_eV": 4.42, "rms_fermi_velocity_1e5_m_per_s": 5.89, "resistivity_times_mean_free_path_1e-16_ohm_m2": 15.2, "lowest_plasma_frequency_eV": 3.28, "highest_plasma_frequency_eV": 4.9, "resistivity_times_mean_free_path_along_best_axis_1e-16_ohm_m2": 12.4, "resistivity_times_mean_free_path_along_worst_axis_1e-16_ohm_m2": 27.6}, "structure": {"cell": {"a": 4.454, "c": 15.809}, "sites": [["Sr", "3a", 0, 0, 0], ["Mg", "3a", 0, 0, 0.4964], ["Rh", "3a", 0, 0, 0.8101], ["Cu", "3a", 0, 0, 0.1878]], "relaxed_in": "r²SCAN", "starting_structure": "a calculated one from the Alexandria database"}, "ground_state": {"method": "r²SCAN", "program": "dft", "energy_above_hull_meV_per_atom": 74, "magnetic_order": "none"}, "notes_on_the_results": {"notes": ["The plasma frequency is 4.90 eV in the ab plane and 3.28 along c, with a root mean square of 4.42. On their own k-mesh, these sums have 0.49 states per eV and atom at the Fermi level.", "The resistivity times λ is 12.4 × 10⁻¹⁶ Ω m² in the ab plane and 27.6 along c, with a harmonic mean of 15.2."]}, "run_times": {"this_property": ["r²SCAN single point with band energies, 6 runs (4 atoms, 675 k-points): from 13 s (bands at 101 k-points) to 26 s (bands at 320 k-points) on 4 vCPUs, summing to 2.0 min.", "r²SCAN single point with band energies, 5 runs (4 atoms, 675 k-points): from 11 s (bands at 638 k-points) to 17 s (bands at 1,991 k-points) on 16 vCPUs (AMD EPYC), summing to 70 s.", "BoltzTraP2, band interpolation and Boltzmann transport, 4 runs (4 atoms, 3 bands): from 7 s (101 irreducible k-points) to 32 s (1,744 irreducible k-points) on 4 vCPUs (AMD EPYC), summing to 60 s.", "BoltzTraP2, band interpolation and Boltzmann transport (4 atoms, 3 bands, 5,975 irreducible k-points): 2.1 min on 32 vCPUs (AMD EPYC).", "Together these used 97 vCPU-minutes."]}}